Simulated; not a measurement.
{"formula": "SrBiS2F", "space_group": "P4/nmm", "property": "Seebeck coefficient against doping and temperature", "of": {"carriers": "holes"}, "method": {"name": "Boltzmann equation at a constant relaxation time, on r²SCAN's bands with spin–orbit coupling and without rVV10", "program": "The DFT code and BoltzTraP2 26.3.1", "known_error": "In our tests on 18 doped crystals with gaps under 1 eV in r²SCAN, it missed 76 measured coefficients by 24 μV/K in the median, and nine in ten by under 100. Our checks add no k-points between the lines that a note describes, so a value can occasionally be off by several times what they show, above all where many bands cross near an edge, as in a supercell."}, "notes": ["The undoped values hang on the gap, and the coefficient above all on the assumption that electrons and holes have the same relaxation time. At 300 K they hold only for a perfect crystal, since a real one's defects can outnumber so few carriers.", "Each mass is that of one parabolic band with as many holes and the same conductivity or Seebeck coefficient. Those are of the holes alone, and count the undoped crystal's own among them.", "While one sign of carrier conducts, the coefficient depends on how the relaxation time changes with energy, and not on its length. The second set of values has scattering in proportion to the density of states, which in doped crystals missed measurements by more, nearly always falling short, and sometimes had the wrong sign.", "The highest power factor is sought among the dopings of 10¹⁷ to 10²¹ per cm³ that give the coefficient the carriers' own sign, and leave the Fermi level within 0.5 eV of the gap.", "Doping only moves the Fermi level in the static crystal's bands, which is crude at 10²¹ per cm³. Phonon drag and polarons are left out, and whether the crystal can be so doped or so heated isn't calculated.", "The remaining notes are on the crystal's structure and ground state.", "The ground state's two gaps alone don't show whether spin–orbit coupling has inverted the bands.", "Without spin–orbit coupling, the gap in r²SCAN+rVV10 of a compound of Pb, Bi or Po can be far wider than the real one, as it is in PbTe and Bi₂Te₃.", "With spin–orbit coupling a gap in r²SCAN+rVV10 is usually too narrow, unless the bands are inverted, so it needn't be nearer the real one than the gap without."], "caution": "Some of these results are doubtful; see the notes after them.", "values": {"net_doping_per_cm3": [1e+18, 1e+19, 1e+20, 1e+21], "seebeck_coefficient_microvolt_per_K": {"300 K": [509, 310, 113, 22], "600 K": [188, 360, 173, 50], "900 K": [-90, 154, 214, 81]}, "seebeck_coefficient_with_scattering_by_density_of_states_microvolt_per_K": {"300 K": [510, 312, 116, -18], "600 K": [58, 343, 154, -21], "900 K": [-180, 46, 175, -5]}, "seebeck_coefficient_by_axis_microvolt_per_K": {"a": {"300 K": [509, 310, 113, 22], "600 K": [188, 360, 173, 50], "900 K": [-90, 154, 214, 81]}, "c": {"300 K": [461, 265, 96, 49], "600 K": [456, 366, 190, 115], "900 K": [353, 404, 282, null]}}, "conductivity_over_relaxation_time_1e18_per_ohm_m_s": {"300 K": [0.091, 0.9, 8.0, 42], "600 K": [0.15, 0.77, 7.1, 40], "900 K": [1.0, 1.1, 6.1, 37]}, "conductivity_over_relaxation_time_by_axis_1e18_per_ohm_m_s": {"a": {"300 K": [0.14, 1.3, 12, 63], "600 K": [0.22, 1.1, 11, 60], "900 K": [1.5, 1.6, 9.2, 56]}, "c": {"300 K": [0.00025, 0.0024, 0.016, 0.17], "600 K": [0.00025, 0.0017, 0.015, 0.17], "900 K": [0.0012, 0.0021, 0.016, 0.18]}}, "undoped_seebeck_coefficient_microvolt_per_K": {"300 K": -215, "600 K": -141, "900 K": -120}, "undoped_seebeck_coefficient_with_scattering_by_density_of_states_microvolt_per_K": {"300 K": -430, "600 K": -256, "900 K": -202}, "undoped_seebeck_coefficient_by_axis_microvolt_per_K": {"a": {"300 K": -216, "600 K": -141, "900 K": -120}, "c": {"300 K": 438, "600 K": 327, "900 K": 337}}, "undoped_conductivity_over_relaxation_time_1e18_per_ohm_m_s": {"300 K": 0.00054, "600 K": 0.14, "900 K": 1.0}, "undoped_conductivity_over_relaxation_time_by_axis_1e18_per_ohm_m_s": {"a": {"300 K": 0.00081, "600 K": 0.21, "900 K": 1.5}, "c": {"300 K": 8.2e-07, "600 K": 0.00015, "900 K": 0.0011}}, "undoped_carriers_of_each_sign_per_cm3": {"300 K": 2300000000000000.0, "600 K": 6.7e+17, "900 K": 5.5e+18}, "fermi_level_below_the_valence_band_top_eV": {"300 K": [-0.1, -0.04, 0.04, 0.32], "600 K": [-0.23, -0.12, 0.01, 0.3], "900 K": [-0.27, -0.21, -0.03, 0.27]}, "conductivity_mass_in_electron_masses": {"300 K": [0.31, 0.31, 0.35, 0.67], "600 K": [0.37, 0.37, 0.4, 0.7], "900 K": [0.44, 0.44, 0.46, 0.75]}, "seebeck_mass_in_electron_masses": {"300 K": [1.1, 1.1, 0.9, 0.72], "600 K": [0.88, 0.88, 0.81, 0.85], "900 K": [0.83, 0.83, 0.81, 0.94]}, "highest_power_factor_over_relaxation_time_1e10_W_per_m_K2_s": {"300 K": 13, "600 K": 21, "900 K": 31}, "doping_at_that_power_factor_per_cm3": {"300 K": 4e+19, "600 K": 1e+20, "900 K": 2e+20}, "seebeck_coefficient_at_that_power_factor_microvolt_per_K": {"300 K": 184, "600 K": 176, "900 K": 164}, "gap_of_these_bands_eV": 0.51}, "structure": {"origin_choice": 2, "cell": {"a": 4.03, "c": 13.905}, "sites": [["Sr", "2c", 0.25, 0.25, 0.1031], ["Bi", "2c", 0.25, 0.25, 0.6315], ["S", "2c", 0.25, 0.25, 0.3891], ["S", "2c", 0.25, 0.25, 0.81], ["F", "2a", 0.75, 0.25, 0]], "relaxed_in": "r²SCAN+rVV10", "starting_structure": "a measured one from the Crystallography Open Database"}, "ground_state": {"method": "r²SCAN+rVV10", "program": "dft", "energy_above_hull_meV_per_atom": 0, "magnetic_order": "none"}, "notes_on_the_results": {"notes": ["The undoped crystal's own electrons and holes change the coefficient by 10 μV/K or more up to 10¹⁸ per cm³ at 600 K and up to 10¹⁹ at 900 K, and the second set's often at heavier doping and lower temperature too. Those values, of which some even have their sign reversed, hang on the gap, and on giving electrons and holes the same relaxation time. r²SCAN usually makes a gap too narrow. HSE06 gives these bands a gap of 0.70 eV.", "The bands have a gap of 0.51 eV, against a gap of 1.02 eV without spin–orbit coupling.", "The sums count the calculated bands' states within 1.2 eV of the band edges, with BoltzTraP2's limit on the Fermi function's argument (fd._FD_XMAX) set to 60. For the second set, our script finds the mean squared velocity at each energy in bins of 0.005 meV, on up to eight randomly shifted k-meshes.", "BoltzTraP2 interpolated the bands from 346 k-points that symmetry leaves distinct, and misses further points near the edges by about 1 meV. The crystal's lattice planes lie up to 13.9 Å apart, so each k-point near a band edge was put on a line of 12 across the zone, at right angles to those planes. As a check, the sums were repeated with lines of half as many, and with a Fourier series that is smoother from one line to the next, each time with other random shifts. That changes the given tables of Seebeck coefficients and conductivities by 4% or less, with a coefficient's size taken as at least 86 μV/K and at most 500. Any that it changes by over 5%, or doesn't give, is null, as is an axis's coefficient wherever its conductivity is. So is any mass or power factor that rests on one, or itself changes by over 10%, or whose best doping isn't settled.", "The values without an axis are for grains of all orientations side by side. It can conduct under 5% as well along c as it does at best, so the coefficient there is of little use, and a few carriers of the other sign can set it."]}, "run_times": {"this_property": ["r²SCAN single point, 2 runs (10 atoms): 7 s (36 k-points) and 11 s (243 k-points) on 4 vCPUs (AMD EPYC).", "r²SCAN single point with band energies, 5 runs (10 atoms, 36 k-points): from 6 s (bands at 8 k-points) to 10 s (bands at 41 k-points) on 4 vCPUs (AMD EPYC), summing to 38 s.", "r²SCAN+SOC single point with band energies, 4 runs (10 atoms, 36 k-points): from 11 s (bands at 30 k-points) to 28 s (bands at 102 k-points) on 16 vCPUs (AMD EPYC), summing to 77 s.", "r²SCAN+SOC single point with band energies (10 atoms, 36 k-points, bands at 120 k-points): 84 s on 4 vCPUs (Intel Xeon).", "BoltzTraP2, band interpolation and Boltzmann transport, 3 runs (10 atoms, 8 bands): from 34 s to 64 s (both of those: 346 irreducible k-points) on 4 vCPUs (AMD EPYC), summing to 2.3 min.", "Together these used 39 vCPU-minutes."]}}